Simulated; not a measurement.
{"material": "amorphous Al₇₇Hf₂₃ oxynitride with 6% N", "family": "amorphous high-κ oxides", "design": {"base": "Al", "second": "Hf", "second_percent": 23, "third": null, "third_percent": 0, "fourth": null, "fourth_percent": 0, "nitrogen": 6}, "nominal_atomic_percent": {"Al": 29.98, "Hf": 8.96, "N": 3.66, "O": 57.4}, "method": "The learned potential PET-MAD-S 1.6 cooled 6 melts of about 100 atoms (starting temperature 4000 to 4200 K) at 88 to 93 K/ps, with its pressure corrected to DFT's, to 45% of their starting temperature, and then to 300 K in a few ps. r²SCAN+rVV10 then relaxed each glass's atoms and volume at 0 K. Springs kept the hot anions from pairing. So fast a quench leaves more disorder than a real glass has, and the composition may really crystallise or unmix. VASP then calculated the cells in r²SCAN+rVV10 at one k-point, without spin. A cell counts as relaxed if no force is over 0.15 eV/Å. A learned potential proposes how the ions follow a strain or a field, and directions in which it slides are pinned. That can leave one cell's modulus a fifth too high. The moduli are Voigt's averages, an upper bound. Neighbours are counted within 1.32 times the cation's usual distance to its three nearest anions, and their means are over the cations. The mean bond length averages each kind of bond's median. The formation energy is from the elements' crystals and molecules, whose runs had their own cutoff and k-meshes, with no correction. The electrons' responses are plain r²SCAN's. The spectrum is of independent electrons on a finer mesh, with the empty bands raised by HSE06's shift. Tauc's line is fitted where α is 30,000 to 200,000 per cm, and no gap is given where it ends well below the cells' lowest transitions. The index is at 633 nm, from ε∞ in a finite field, with that spectrum's dispersion.", "check_against_measurements": {"summary": "Against measurements on dense films and bulk glasses of oxides and oxynitrides, this method's mean error, and its root-mean-square error in a change, were: density 1% low and 5% (45 cases); Young's modulus 18% low and 21% (29 cases); index 1% high and 3% (34 cases); dielectric constant κ 3% low and 37% (76 cases); Tauc gap 13% low and 23% (31 cases, and 1 with no value). Over amorphous materials of all sorts, they were 1% high and 2% for 50 bond lengths, and 1% high and 13% for 53 coordination numbers. No formation energy or thermal conductivity was compared.", "properties": {"density": {"bar": "met", "least_change_taken_as_resolved": "12%"}, "Young's modulus": {"bar": "missed, with an error in a change of 21% (23% among films), against a bar of 11% and 64% for predicting no change", "least_change_taken_as_resolved": "26%"}, "refractive index": {"bar": "missed, with an error in a change of 4.1% among films, against a bar of 3.5% and 19% for predicting no change", "least_change_taken_as_resolved": "7%"}, "dielectric constant κ": {"bar": "missed, with an error in a change of 37% (45% among films), against a bar of 15% and 90% for predicting no change", "least_change_taken_as_resolved": "57%"}, "Tauc gap": {"bar": "missed, with an error in a change of 23%, against a bar of 9% and 39% for predicting no change", "least_change_taken_as_resolved": "26%"}, "mean bond length": {"bar": "missed, with an error in a change of 2.7% among films, against a bar of 2% and 22% for predicting no change", "least_change_taken_as_resolved": "4%"}, "mean coordination number": {"bar": "missed, with an error in a change of 13% (15% among films), against a bar of 10% and 69% for predicting no change", "least_change_taken_as_resolved": "17%"}}}, "density_g_per_cm3": {"mean": 5.023, "standard_error": 0.054, "cells": 6}, "youngs_modulus_gpa": {"mean": 164.295, "standard_error": 5.511, "cells": 6}, "refractive_index": {"mean": 1.823, "standard_error": 0.011, "cells": 4}, "static_dielectric_constant": {"mean": 11.118, "standard_error": 0.513, "cells": 4}, "tauc_gap_ev": {"mean": 5.306, "standard_error": 0.152, "cells": 4}, "mean_coordination": {"mean": 5.009, "standard_error": 0.043, "cells": 6}, "mean_bond_length_angstrom": {"mean": 1.905, "standard_error": 0.003, "cells": 6}, "formation_energy_ev_per_atom": {"mean": -3.215, "standard_error": 0.006, "cells": 6}, "reuss_lower_bound_on_youngs_modulus_gpa": 155.359, "neighbours": {"Al": {"N": {"number": 0.311, "median_distance_angstrom": 1.863}, "O": {"number": 4.328, "median_distance_angstrom": 1.822}}, "Hf": {"N": {"number": 0.574, "median_distance_angstrom": 2.106}, "O": {"number": 5.667, "median_distance_angstrom": 2.105}}, "N": {"Al": {"number": 2.545, "median_distance_angstrom": 1.863}, "Hf": {"number": 1.409, "median_distance_angstrom": 2.106}}, "O": {"Al": {"number": 2.258, "median_distance_angstrom": 1.822}, "Hf": {"number": 0.887, "median_distance_angstrom": 2.105}}}, "spectrum": {"note": "Near and below the gap it includes the defect states that so fast a quench leaves.", "photon_energy_ev": [4.3, 4.8, 5.3, 5.8, 6.3, 6.8, 7.3, 7.8, 8.3], "epsilon_2": [0.0, 0.0, 0.021, 0.17, 0.557, 1.075, 1.589, 2.132, 2.522]}, "notes_on_the_results": {"remarks": ["HSE06's highest filled and lowest empty levels at Γ, which may be a defect's, lie 5.16, 5.00, 5.09, 5.32 eV apart in the cells. It puts the six levels on each side of the gap 1.07 eV further apart, on average, than r²SCAN does.", "Tauc's line is fitted to the cells' mean r²SCAN spectrum of independent electrons, raised by that much, where α is 30,000 to 200,000 cm⁻¹. α first reaches 10,000 cm⁻¹ at 5.60 eV and 100,000 cm⁻¹ at 6.40 eV.", "The cells' own indices are 1.818, 1.793, 1.847, 1.832, and those cells' mean density is 5.019 g/cm³."]}, "run_times": ["melt and quench on the learned potential PET-MAD-S 1.6 (with VASP's single points, to correct its pressure), 6 runs (98 to 103 atoms): 5,927 to 10,222 s each on 4 vCPUs (AMD EPYC).", "r²SCAN+rVV10 relaxation in VASP, 6 runs (98 to 103 atoms): 323 to 523 s each on 16 vCPUs (AMD EPYC).", "r²SCAN response to a field in VASP, 4 runs (98 to 100 atoms): 519 to 1,683 s each on 16 vCPUs (AMD EPYC, Intel Xeon).", "r²SCAN+rVV10 force constants in VASP, 4 runs (98 to 100 atoms): 387 to 719 s each on 16 vCPUs (AMD EPYC, Intel Xeon).", "r²SCAN+rVV10 elastic constants in VASP, 6 runs (98 to 103 atoms): 534 to 1,084 s each on 16 vCPUs (AMD EPYC, Intel Xeon).", "HSE06 levels in VASP, 4 runs (98 to 100 atoms): 156 to 223 s each on 16 vCPUs (AMD EPYC).", "r²SCAN optical spectrum in VASP, 4 runs (98 to 100 atoms): 410 to 564 s each on 16 vCPUs (AMD EPYC)."]}